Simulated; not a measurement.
{"material": "P2₁/m ZrTe₃(001) on P6₃/mmc NiSb(10-11)", "family": "joints between two conductors", "design": {"substrate": "NiSb", "film": "ZrTe3", "fit": 1}, "method": "One abrupt interface between two stoichiometric slabs in vacuum, at 0 K, with the film strained to the substrate. Each crystal was relaxed beforehand in r²SCAN+rVV10 in VASP. The learned potential PET-MAD ranked its faces and endings, and with D3 chose the arrangement, and but for a ferromagnet set the film's thinning and inner displacements and each slab's far face, which DFT holds as they are. r²SCAN+rVV10 in our DFT code (PAW, 480 eV, dipole correction) relaxed up to 6 Å on each side of the interface, and the same atoms of each slab alone, for up to three pairs of endings. The values are those of the pair with the highest work of separation less what its two cuts cost in the potential.", "check_against_measurements": {"summary": "The works were compared with published values for 30 pairs. The 6 pairs of solid elements, whose values rest on estimated surface energies, were 0.27 J/m² off (root mean square), but the 24 of a metal on a carbide, nitride or boride, mostly measured as liquid drops and then raised by 28% (the median by which the solid metals' calculated surface energies exceed their liquids' measured surface tensions), were 1.3 J/m² too high on average, and their differences hardly beat predicting none (1.15 against 1.26 J/m²). The work functions of 41 faces, nearly all of elements, were 0.31 eV off, and 0.11 eV too low on average. Works between other compounds, and the distance, are unchecked. About a fifth of the library was added after this comparison: most of its magnets, ordered alloys and semimetals, every crystal of over 24 atoms, and those with Pr, Nd or a noble gas.", "properties": {"work of separation": {"bar": "missed, with an error in a change of 1.18 J/m², against a bar of 0.45 and 1.44 for predicting no change", "least_change_taken_as_resolved": "1.45 J/m²"}, "contact potential": {"bar": "missed, with an error in a change of 0.41 eV, against a bar of 0.30 and 0.82 for predicting no change", "least_change_taken_as_resolved": "0.45 eV"}}}, "known_limit": "Where a line on other endings gives only their values, their warnings weren't printed. Such an ending may have a field, charge in its bands, next to no gap or rearranged atoms, as about half of those in a test of junctions did.", "warnings": ["Nothing tests whether the two crystals would react, or whether this interface could be grown. Other faces, endings or oxygen contents can give very different values."], "caution": "Some of these results are doubtful; see the notes after them.", "substrate": {"formula": "NiSb", "space_group": "P6_3/mmc", "lattice_lengths_A": [3.915, 3.915, 5.102], "face": "(10-11)", "cells_in_the_ending": 1, "outer_planes_before_relaxing": "Ni, NiSb at 1.3 Å, Sb at 1.6 Å, Ni at 2.8 Å", "bare_work_function_eV": 4.45}, "film": {"formula": "ZrTe3", "space_group": "P2_1/m", "lattice_lengths_A": [5.916, 3.972, 10.22], "face": "(001)", "cells_in_the_ending": 1, "outer_planes_before_relaxing": "Te₂, Zr at 1.7 Å, Te at 2.9 Å", "bare_work_function_eV": 4.81}, "fit": "2 cells of ZrTe₃(001) on 2 of NiSb(10-11), with [010] along [1-210], in 48.0 Å² and 72 atoms; the film is strained by +3.5% and −1.4% in the plane and +0.4% along its normal", "values": {"work_of_separation_J_per_m2": 1.43, "shortest_distance_across_A": 2.44, "contact_potential_eV": 0.36}, "standard_errors": {}, "definitions": {"work_of_separation_J_per_m2": "The energy to part the interface into two relaxed slabs, with the film still strained.", "shortest_distance_across_A": "The shortest distance between an atom of the substrate and one of the film.", "contact_potential_eV": "The film's work function less the substrate's, on the bare faces that join."}, "search": ["the learned potential PET-MAD, with D3's dispersion, relaxed 32 placings of 2 pairs of endings, and has a work of separation of 1.54 J/m² for this one", "NiSb ends, before relaxing and in one cell of its face, in Ni, NiSb at 1.3 Å, Sb at 1.6 Å, Ni at 2.8 Å", "ZrTe₃ ends, before relaxing and in one cell of its face, in Te₂, Zr at 1.7 Å, Te at 2.9 Å"], "other_endings": ["in the same DFT with NiSb ending in NiSb, Sb at 0.5 Å, Ni at 1.6 Å, NiSb at 2.9 Å, which ranks 0.87 J/m² behind: contact potential +0.10 eV and work of separation 0.56 J/m²"], "bonding": "shortest distance across 2.44 Å (Te–Ni, the film's atom first); contacts within 1.17 times their covalent radii and 0.7 Å of both atoms' shortest: Te–Ni 14.6 per nm² at 2.44–2.71 Å, Zr–Ni 2.1 per nm² at 3.27 Å", "structure": {"cell_A": [[3.915, 0.0, 0.0], [0.0, 12.251, 0.0], [0.0, 0.0, 44.8]], "symbols": "Sb Ni Sb Ni Sb Ni Sb Ni Sb Ni Sb Ni Sb Ni Sb Ni Sb Ni Sb Ni Sb Ni Sb Ni Sb Ni Sb Ni Sb Ni Sb Ni Sb Ni Sb Ni Sb Ni Sb Ni Te Te Zr Te Te Zr Te Te Te Te Zr Te Te Zr Te Te Te Te Zr Te Te Zr Te Te Te Te Zr Te Te Zr Te Te", "substrate_atoms": 40, "positions_from_the_learned_potential_A": [[1.95, 5.32, 6.69], [1.96, 0.81, 7.15], [3.91, 2.4, 7.14], [3.91, 4.74, 8.36], [1.96, 0.95, 9.59], [3.91, 2.62, 9.77], [1.95, 4.32, 9.97], [3.91, 0.5, 11.21], [0.0, 2.81, 12.36], [1.96, 4.5, 12.6], [1.96, 0.06, 12.83], [1.96, 2.37, 14.01], [1.96, 4.68, 15.19], [1.96, 0.27, 15.41], [0.0, 1.94, 15.67], [0.0, 4.25, 16.8], [1.96, 0.44, 17.97], [0.0, 2.18, 18.3], [1.96, 3.87, 18.42], [0.0, 12.2, 19.49], [3.91, 11.44, 6.69], [3.91, 6.94, 7.15], [1.96, 8.53, 7.14], [1.95, 10.87, 8.36], [3.91, 7.07, 9.59], [1.96, 8.74, 9.77], [3.91, 10.45, 9.97], [1.96, 6.62, 11.21], [1.96, 8.93, 12.36], [3.91, 10.62, 12.6], [3.91, 6.18, 12.83], [3.91, 8.5, 14.01], [0.0, 10.82, 15.15], [0.0, 6.37, 15.41], [1.96, 8.03, 15.66], [1.96, 10.36, 16.72], [0.01, 6.54, 18.04], [1.96, 8.26, 18.24], [0.0, 9.99, 18.32], [1.96, 6.04, 19.78], [1.96, 6.15, 38.11], [1.97, 3.4, 38.08], [0.01, 4.79, 36.36], [0.01, 1.71, 35.3], [1.97, 4.78, 34.17], [1.97, 1.7, 33.1], [0.01, 3.11, 31.41], [0.01, 6.48, 31.32], [1.96, 4.72, 27.98], [1.97, 1.95, 27.91], [0.01, 3.36, 26.21], [0.01, 6.48, 25.14], [1.97, 3.56, 23.97], [1.96, 6.6, 22.98], [0.01, 2.04, 20.95], [0.01, 5.24, 21.29], [1.96, 0.03, 38.11], [1.97, 9.52, 38.08], [0.01, 10.92, 36.36], [0.01, 7.83, 35.3], [1.97, 10.91, 34.17], [1.97, 7.82, 33.1], [0.01, 9.23, 31.41], [0.01, 0.35, 31.32], [1.96, 10.84, 27.98], [1.97, 8.08, 27.91], [0.01, 9.49, 26.21], [0.01, 0.49, 25.01], [1.96, 9.43, 24.09], [1.97, 0.75, 22.8], [1.97, 8.4, 20.76], [0.01, 11.14, 21.68]], "relaxed_positions_A": [[1.95, 5.32, 6.69], [1.96, 0.81, 7.15], [3.91, 2.4, 7.14], [3.91, 4.74, 8.36], [1.96, 0.95, 9.59], [3.91, 2.62, 9.77], [1.95, 4.32, 9.97], [3.91, 0.5, 11.21], [0.0, 2.81, 12.36], [1.96, 4.5, 12.6], [1.96, 0.06, 12.83], [1.96, 2.37, 14.01], [1.96, 4.67, 15.2], [1.96, 0.28, 15.44], [0.0, 1.95, 15.68], [0.0, 4.24, 16.84], [1.96, 0.45, 17.98], [0.0, 2.19, 18.34], [1.96, 3.86, 18.48], [0.0, 12.22, 19.47], [3.91, 11.44, 6.69], [3.91, 6.94, 7.15], [1.96, 8.53, 7.14], [1.95, 10.87, 8.36], [3.91, 7.07, 9.59], [1.96, 8.74, 9.77], [3.91, 10.45, 9.97], [1.96, 6.62, 11.21], [1.96, 8.93, 12.36], [3.91, 10.62, 12.6], [3.91, 6.18, 12.83], [3.91, 8.5, 14.01], [0.0, 10.82, 15.16], [0.0, 6.37, 15.43], [1.96, 8.02, 15.66], [1.96, 10.33, 16.73], [0.0, 6.53, 18.05], [1.96, 8.27, 18.28], [0.0, 9.97, 18.35], [1.96, 6.07, 19.8], [1.96, 6.3, 38.17], [1.97, 3.54, 38.14], [0.01, 4.94, 36.42], [0.01, 1.86, 35.36], [1.96, 4.93, 34.23], [1.96, 1.85, 33.16], [0.01, 3.26, 31.47], [0.01, 6.63, 31.38], [1.95, 4.87, 28.04], [1.97, 2.1, 27.97], [0.0, 3.51, 26.27], [0.0, 6.57, 25.19], [1.96, 3.59, 24.03], [1.96, 6.66, 23.01], [0.0, 1.98, 21.04], [0.0, 5.24, 21.31], [1.96, 0.18, 38.17], [1.97, 9.67, 38.14], [0.01, 11.07, 36.42], [0.01, 7.98, 35.36], [1.96, 11.06, 34.23], [1.96, 7.97, 33.16], [0.01, 9.38, 31.47], [0.01, 0.5, 31.38], [1.95, 10.99, 28.04], [1.97, 8.23, 27.97], [0.0, 9.64, 26.27], [0.0, 0.54, 25.17], [1.96, 9.57, 24.12], [1.96, 0.7, 22.96], [1.96, 8.44, 20.82], [0.0, 11.2, 21.69]], "largest_force_eV_per_A": 0.059}, "notes_on_the_results": {"warnings": ["The interface has rearranged, moving an atom of Te in ZrTe₃ by 2.1 Å. The work includes that, and another search could end elsewhere."]}, "run_times": ["structure search with the learned potential PET-MAD and D3 (72 atoms): 155 s on 16 vCPUs (Intel Xeon).", "r²SCAN+rVV10 relaxation of a slab in our DFT code, 5 runs (32 to 72 atoms): 26 to 236 s each on 16 vCPUs (AMD EPYC).", "r²SCAN+rVV10 single point of a slab in our DFT code, 5 runs (32 to 72 atoms): 59 to 214 s each on 16 vCPUs (AMD EPYC)."]}